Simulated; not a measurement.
{"formula": "C2H6N6O2", "space_group": "Cc", "property": "electric field gradients and quadrupole couplings", "method": {"name": "r²SCAN+rVV10", "program": "dft", "known_error": "In our tests on 74 crystals, 83 quadrupole couplings of various elements lay typically 10% from the measured ones, and within 25% four times in five, though small ones can be far off."}, "notes": ["The gradients are for atoms at rest. Vzz is the tensor's principal value of largest size. A coupling is the size of eQVzz/h, for the isotope's tabulated quadrupole moment Q (Stone, IAEA, INDC(NDS)-0833, 2021). A site's number counts its element's sites in the structure's order.", "Our tests had no ²H, and no ¹⁴N in a molecule. Where water or a CH₃, NH₃ or NH₄ group turns, a measured coupling is an average, and can be far smaller.", "The remaining notes are on the crystal's structure and ground state.", "In a crystal of molecules, the gap in r²SCAN+rVV10 was typically 35 to 45% narrower than by G₀W₀ in our tests."], "caution": "Some of these results are doubtful; see the notes after them.", "values": {"sites": {"C1": {"Vzz_1e21_V_per_m2": -2.39, "asymmetry": 0.73}, "C2": {"Vzz_1e21_V_per_m2": -1.34, "asymmetry": 0.2}, "H1": {"Vzz_1e21_V_per_m2": 2.72, "asymmetry": 0.09, "isotope": "2H", "quadrupole_coupling_size_MHz": 0.188, "highest_NQR_line_MHz": 0.145}, "H2": {"Vzz_1e21_V_per_m2": 2.27, "asymmetry": 0.01, "isotope": "2H", "quadrupole_coupling_size_MHz": 0.157, "highest_NQR_line_MHz": 0.118}, "H3": {"Vzz_1e21_V_per_m2": 2.85, "asymmetry": 0.01, "isotope": "2H", "quadrupole_coupling_size_MHz": 0.197, "highest_NQR_line_MHz": 0.148}, "H4": {"Vzz_1e21_V_per_m2": 3.04, "asymmetry": 0.13, "isotope": "2H", "quadrupole_coupling_size_MHz": 0.21, "highest_NQR_line_MHz": 0.165}, "H5": {"Vzz_1e21_V_per_m2": 2.45, "asymmetry": 0.01, "isotope": "2H", "quadrupole_coupling_size_MHz": 0.169, "highest_NQR_line_MHz": 0.128}, "H6": {"Vzz_1e21_V_per_m2": 2.77, "asymmetry": 0.01, "isotope": "2H", "quadrupole_coupling_size_MHz": 0.192, "highest_NQR_line_MHz": 0.144}, "O1": {"Vzz_1e21_V_per_m2": 21.8, "asymmetry": 0.75, "isotope": "17O", "quadrupole_coupling_size_MHz": 13.5, "highest_NQR_line_MHz": 3.73}, "O2": {"Vzz_1e21_V_per_m2": 22.6, "asymmetry": 0.64, "isotope": "17O", "quadrupole_coupling_size_MHz": 14.0, "highest_NQR_line_MHz": 3.94}, "N1": {"Vzz_1e21_V_per_m2": 7.96, "asymmetry": 0.99, "isotope": "14N", "quadrupole_coupling_size_MHz": 3.93, "highest_NQR_line_MHz": 3.92}, "N2": {"Vzz_1e21_V_per_m2": -0.75, "asymmetry": 0.76, "Vzz_axis": "at 80° to the line to its nearest atom, an H", "isotope": "14N", "quadrupole_coupling_size_MHz": 0.369, "highest_NQR_line_MHz": 0.347}, "N3": {"Vzz_1e21_V_per_m2": 9.28, "asymmetry": 0.47, "Vzz_axis": "at 22° to its shortest bond (to N)", "isotope": "14N", "quadrupole_coupling_size_MHz": 4.59, "highest_NQR_line_MHz": 3.98}, "N4": {"Vzz_1e21_V_per_m2": -6.54, "asymmetry": 0.41, "Vzz_axis": "at 49° to its shortest bond (to C)", "isotope": "14N", "quadrupole_coupling_size_MHz": 3.23, "highest_NQR_line_MHz": 2.75}, "N5": {"Vzz_1e21_V_per_m2": -6.16, "asymmetry": 0.95, "Vzz_axis": "at 88° to the line to its nearest atom, an H", "isotope": "14N", "quadrupole_coupling_size_MHz": 3.05, "highest_NQR_line_MHz": 3.01}, "N6": {"Vzz_1e21_V_per_m2": 1.8, "asymmetry": 0.88, "Vzz_axis": "at 18° to its shortest bond (to O)", "isotope": "14N", "quadrupole_coupling_size_MHz": 0.89, "highest_NQR_line_MHz": 0.863}}}, "structure": {"cell": {"a": 3.649, "b": 16.912, "c": 8.975, "beta": 93}, "sites": [["C", "4a", 0, 0.0262, 0], ["C", "4a", 0.2194, 0.4045, 0.3334], ["H", "4a", 0.121, 0.0235, 0.5605], ["H", "4a", 0.139, 0.4253, 0.819], ["H", "4a", 0.1892, 0.3267, 0.7813], ["H", "4a", 0.2875, 0.299, 0.4658], ["H", "4a", 0.3112, 0.125, 0.2186], ["H", "4a", 0.3875, 0.1454, 0.4036], ["O", "4a", 0.0032, 0.2595, 0.2709], ["O", "4a", 0.2279, 0.1996, 0.5629], ["N", "4a", 0.0157, 0.0986, 0.0549], ["N", "4a", 0.0074, 0.3706, 0.8065], ["N", "4a", 0.0218, 0.388, 0.2035], ["N", "4a", 0.3236, 0.4791, 0.3647], ["N", "4a", 0.3392, 0.3574, 0.4475], ["N", "4a", 0.4209, 0.1851, 0.6815]], "relaxed_in": "r²SCAN+rVV10", "starting_structure": "a measured one from the Crystallography Open Database"}, "ground_state": {"method": "r²SCAN+rVV10", "program": "dft", "energy_above_hull_meV_per_atom": 320, "magnetic_order": "none"}, "notes_on_the_results": {"notes": ["By Löwdin's projections, N1's p orbital along the axis of Vzz holds 0.99 electrons, and the two across it 1.41 each on average; N3's p orbital along the axis of Vzz holds 0.98 electrons, and the two across it 1.44 each on average; N4's p orbital along the axis of Vzz holds 1.54 electrons, and the two across it 1.20 each on average. These counts move charge from anions to cations, so they compare only between sites with like neighbours, and to about 0.03 electron. In our tests such counts followed large changes of a gradient, but not always those of about 10%.", "Where the asymmetry is near 1, Vzz's sign and axis say little.", "The remaining notes are on the crystal's structure and ground state.", "Its volume ends 6% smaller than in the measured structure from which it began. The calculation leaves out thermal and zero-point expansion."]}, "run_times": {"this_property": ["r²SCAN+rVV10 single point with electric field gradients (32 atoms, 160 k-points): 14 s on 16 vCPUs (AMD EPYC).", "r²SCAN+rVV10 single point (32 atoms, 160 k-points): 20 s on 16 vCPUs (AMD EPYC).", "Together these used 9.1 vCPU-minutes."]}}